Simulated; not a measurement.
{"formula": "Cu2IrO5", "space_group": "C2/c", "property": "a calculation that gave no result", "of": {"calculation": "the Raman spectrum"}, "method": {"name": "the Raman spectrum, for the crystal as relaxed in r²SCAN", "program": "dft"}, "notes": ["The remaining notes are on the crystal's structure and ground state.", "r²SCAN binds monovalent Cu in oxides too weakly against divalent Cu and the metal, by about 0.1 eV for each Cu atom in our test against measurement. So it makes Cu₂O unstable against CuO and Cu, though the real one is stable.", "Without a U, r²SCAN can turn an insulating oxide or halide with moments into a metal.", "r²SCAN can give a metal moments that are too large, or that the real one lacks, and can choose the wrong order."], "caution": "The crystal's structure or ground state is in some doubt; see the notes after the results.", "structure": {"cell": {"a": 9.669, "b": 5.281, "c": 6.977, "beta": 111.84}, "sites": [["Cu", "8f", 0.1281, 0.4767, 0.2183], ["Ir", "4a", 0, 0, 0], ["O", "4e", 0, 0.8306, 0.25], ["O", "8f", 0.0781, 0.3366, 0.4507], ["O", "8f", 0.1899, 0.1389, 0.1454]], "relaxed_in": "r²SCAN", "starting_structure": "a calculated one from the Alexandria database"}, "ground_state": {"method": "r²SCAN", "program": "dft", "energy_above_hull_meV_per_atom": 70, "magnetic_order": "antiferromagnetic"}, "notes_on_the_results": {"notes": ["It was stopped before it finished.", "The remaining notes are on the crystal's structure and ground state.", "In its magnetic order, a distortion strains the crystal by up to 1.0% and shifts atoms by up to 0.05 Å, which is averaged out in the structure that is given."]}, "run_times": {"this_calculation": ["r²SCAN finite-difference Γ-point phonons with their ground state, unfinished (32 atoms, 315 k-points, spin-polarised): 20 h on 16 vCPUs (Intel Xeon)."]}}